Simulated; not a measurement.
{"formula": "CaSnO3", "space_group": "R-3", "property": "point defect", "of": {"defect": "interstitial O"}, "method": {"name": "r²SCAN supercell at one k-point, searched from several starting structures in PBEsol, relaxed in VASP, given its energies by single points in our DFT code, corrected for its size, and set against HSE06's band edges", "program": "VASP 6.6.1 for the supercells' structures, with our DFT code for their energies, our DFT code for the band edges and the permittivity, and pydefect 0.10.1 for the correction", "known_error": "This sort of defect wasn't checked systematically, but donors' levels deeper than 0.1 eV were 0.4 eV from measured ones on average, and anion vacancies' 0.6 eV; formation energies were 0.5 eV off for Schottky and Frenkel pairs, nearly all in halides, and a like calculation of neutral oxygen vacancies was 0.8 eV off. All those tests but the oxygen vacancies' had VASP's energies for the supercells, and not our DFT code's. The cells weren't relaxed again in our DFT code, which would usually change the energies only slightly. A capture's relaxation and emission peak are more sensitive to that."}, "notes": ["The remaining notes are on the crystal's structure and ground state.", "A real form can lie above another if it is made at high pressure or temperature. DFT can also misrank two forms, as r²SCAN puts rutile above anatase, and hcp Co above bcc.", "The gap in r²SCAN is typically 20 to 30% too narrow, by our tests."], "caution": "Some of these results are doubtful; see the notes after them.", "structure": {"cell": {"a": 5.502, "c": 15.3}, "sites": [["Ca", "6c", 0, 0, 0.1376], ["Sn", "6c", 0, 0, 0.3456], ["O", "18f", 0.0195, 0.3885, 0.924]], "relaxed_in": "r²SCAN", "starting_structure": "a measured one from the Crystallography Open Database"}, "values": {"host_band_gap_eV": 4.79, "stable_charges": [3, 1, 0, -1, -2], "further_charges_may_be_stable": true, "transition_levels": [{"charges": "+3/+1", "above_valence_band_eV": 0.41, "below_conduction_band_eV": 4.38}, {"charges": "+1/0", "above_valence_band_eV": 1.27, "below_conduction_band_eV": 3.53}, {"charges": "0/-1", "above_valence_band_eV": 3.29, "below_conduction_band_eV": 1.51}, {"charges": "-1/-2", "above_valence_band_eV": 3.31, "below_conduction_band_eV": 1.48}], "formation_energy_with_fermi_level_at_valence_band_top_eV": {"+3": 0.41, "+2": 0.87, "+1": 1.24, "0": 2.51, "-1": 5.79, "-2": 9.11}, "formation_energy_with_fermi_level_in_mid_gap_eV": 2.51, "growth_for_these_energies": {"favours_the_defect": "most", "chemical_potentials_from_elements_at_0_K_eV": {"O": -1.1}, "in_equilibrium_with": ["O₂ gas at 1000 K and 1 bar"]}, "opposite_growth": {"chemical_potentials_from_elements_at_0_K_eV": {"O": -2.87}, "in_equilibrium_with": ["elemental Sn", "solid Ca₂SnO₄ from the Materials Project"], "adds_to_formation_energy_eV": 1.77}, "unpaired_electrons": {"+3": 1, "+1": 1, "0": 0, "-1": 1, "-2": 0}, "capture_of_a_carrier": {"charge_before": -1, "captures": "hole", "zero_phonon_line_eV": 3.29, "relaxation_energy_eV": null, "mean_phonon_energy_meV": null, "huang_rhys_factor": null, "classical_barrier_to_nonradiative_capture_eV": null, "emission_peak_if_radiative_eV": null, "emission_width_at_300_K_eV": null}}, "ground_state": {"method": "r²SCAN", "program": "our DFT code", "energy_above_hull_meV_per_atom": 13, "magnetic_order": "none"}, "notes_on_the_results": {"notes": ["Charges from +4 to −2 were calculated, in a supercell of 60 atoms whose images lie 9.8 Å apart. There, at one mean-value k-point, away from Γ, VASP relaxed 24 defect structures with PBEsol, and then, with r²SCAN, the best at each charge that the defect held. A relaxation stops, often at its first step in the second functional, once it is predicted to gain under 4 meV more in the first or 8 meV in the second, and that gain is counted. One that runs out of steps may have up to 50 meV left. The size correction (after Kumagai and Oba) uses a static permittivity of 10.1.", "Aligned by the mean electrostatic potential, HSE06's valence-band top lies 0.77 eV below r²SCAN's, and its conduction-band bottom 0.23 eV above r²SCAN's, whose gap is 3.80 eV with the supercell's settings. These values leave out spin–orbit coupling, which hardly changes the ground state's gap. Unless it is said below, a deep level stays put while those edges move, so its depth changes by that edge's shift.", "The formation energies and levels are from single points in our DFT code with r²SCAN, at the same k-point, on the structures that VASP relaxed: the perfect cell's and the defect's at charges of +4, +3, +2, +1, 0, −1 and −2. The elements' energies are our DFT code's too, as the chemical potentials are. The structures, the spins, the orbitals that decide which states count and the relaxation that follows a capture are VASP's. So are r²SCAN's own gap and band edges above, and the energy by which the perfect crystal traps a carrier, which therefore compares only roughly with the energies here.", "The level (+3/+1) takes more than one electron at once, but there the charge +2 lies 0.04 eV higher, so near that a negative U isn't shown.", "At a charge of −2, it has 2 Sn at 2.14 to 2.23 Å, 2 Ca at 2.19 Å and 3 O at 2.40 to 2.53 Å, and one O atom has moved 0.9 Å away from it. At a charge of −1, with one unpaired electron and 88% of the atoms' spin on two O, it has 2 Sn at 2.09 to 2.29 Å, 2 O at 2.10 to 2.51 Å and 2 Ca at 2.24 to 2.41 Å, and one O atom has moved 0.8 Å away from it. At a charge of 0, it has 1 O at 1.52 Å. At a charge of +1, with one unpaired electron and 67% of the atoms' spin on two O, it has 1 O at 1.39 Å, and one O atom has moved 0.7 Å away from it. At a charge of +3, with one unpaired electron and 59% of the atoms' spin on two O, it has 2 O at 1.41 Å.", "From its element at 0 K, whatever else that would form, it costs 1.10 eV less.", "At a charge of −1 the defect can capture a hole from the valence-band top, which frees 3.29 eV. The energy that the atoms then give to phonons is uncertain, since before they move the captured carrier may lie partly in a band, so it isn't given, and nor is what follows from it. Any error in HSE06's gap passes into these energies. The hole is taken from its band's edge, though by this method it first traps itself in this crystal, by 0.66 eV, which would lower the zero-phonon line by as much.", "With the Fermi level at the valence-band top, the formation energy is 2.19 eV at a charge of +4. By these runs that charge is never stable, and in a larger cell the defect may not keep it.", "O₂ is taken as no richer than at 1000 K and 1 bar, and all else is at 0 K. With the Fermi level less than 0.24 eV below the conduction-band bottom its energy is below zero, so it would form until it had pushed the Fermi level back.", "The size correction reaches 1.9 eV, so the energy at a charge of +3 is less sure. The level (+3/+1) lies inside r²SCAN's own valence band, and would leave the gap if it moved with that edge to HSE06's. By this method, the last hole at a charge of +3 is bound hardly more deeply, if at all, than one that traps itself in the perfect crystal, which gains 0.66 eV with its self-interaction avoided. So it may belong or pass to the host, and that charge may not be stable. The charge −1 is stable by only 0.01 eV, which is within this method's error, so it may not be stable at all. Each charge's spin was chosen in PBEsol, at a k-point that splits degenerate levels, so a higher one may be the true one. Only its likeliest places were calculated, so a lower one may have been missed. Only the nearest neighbours are listed, so longer bonds may be left out. HSE06 often makes so wide a gap too narrow, by a few tenths of an eV or, in the widest, by over 2 eV, so levels may lie further from one edge or both than is given, and one just inside the true gap may be missed. The edges' error also passes into the formation energies of charged states, and of those with a shallow or localised carrier.", "The remaining notes are on the crystal's structure and ground state.", "The crystal lies 13 meV per atom above another structure of this formula, a measured one (COD 9015404) in space group Pnma."]}, "run_times": {"this_property": ["Our DFT code, HSE06 single point with band energies (10 atoms, 50 k-points, bands at 2 k-points): 24 s on 16 vCPUs (AMD EPYC).", "Our DFT code, r²SCAN single point with band energies (10 atoms, 196 k-points, bands at 4 k-points): 8 s on 4 vCPUs (AMD EPYC).", "Our DFT code, r²SCAN DFPT Γ-point phonons, permittivity and Born charges with their ground state (10 atoms, 4×4×4 k-mesh, further k-points of its own for the field's response): 13 s on 16 vCPUs (AMD EPYC).", "pydefect, finite-size charge corrections, 25 runs: 1 to 3 s each on 4 vCPUs (AMD EPYC), summing to 43 s.", "Our DFT code, r²SCAN single point, 8 runs (1 k-point): from 12 s (61 atoms, charged cell) to 41 s (60 atoms) on 4 vCPUs (Intel Xeon), summing to 3.0 min.", "Its runs, timed or not, include those on the perfect crystal, and any on an element, but not those behind its hull of competing phases."]}}